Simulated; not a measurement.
{"property": "capture of carriers at a defect's level", "host": "diamond", "formula": "C", "space_group": "Fd-3m", "defect": "N on a site of C next to S on a site of C", "symbol": "N_C–S_C", "level": "(+2/+1)", "series": ["Capture at the levels of N_C–S_C in diamond", "Capture at the (+2/+1) level of N_C in diamond, alone and with a neighbouring defect", "Capture at the (+2/+1) level of S_C in diamond, alone and with a neighbouring defect"], "method": "Every value is calculated by DFT, and not measured, in our plane-wave PAW DFT code. Each is under its method's name: the screened hybrid HSE06; DD-r²SCAN, which is r²SCAN with a share of 1/ε∞ = 0.173 of unscreened exact exchange; the middle-range hybrid HISS; or plain r²SCAN, whose gap is too narrow. The cell has 216 sites, on r²SCAN's lattice, with a shifted 2×2×2 k-mesh and smooth cutoffs centred on 480 eV (HSE06 and HISS) and 510 eV (DD-r²SCAN and r²SCAN). Each charge's start came from a search of many sites, shapes and spins in r²SCAN and HSE06, on an earlier build. HSE06 relaxed those starts. To find two states that a downhill path joins, one charge's structure is then given the other charge and relaxed. Each method relaxed both states at those spins, and followed each along the line through the minima, with closed shells kept unpolarised. Lower electronic states were searched for at both minima's structures, and not at the other points. The points take a looser SCF tolerance than the default, which moved a test's energy by under 0.2 meV. Where the carrier leaves its orbital on the defect, the difference of the two curves is extended as a straight line. Levels have Kumagai and Oba's correction (Phys. Rev. B 89, 195205), and count from that method's own band edges. Cross-sections follow Alkauskas, Yan and Van de Walle (Phys. Rev. B 90, 075202), on each method's anharmonic curves. All take HSE06's electron–phonon coupling with the bands within 26 meV of the edge, uncorrected for the cell's charge, and a point charge's Sommerfeld factor at HSE06's harmonic mean mass. That analysis is by our own code. There is no spin–orbit coupling, dispersion term, vibrational entropy or narrowing of the gap by vibrations.", "lab_check": {"result": "This kind missed most of the marks that were set before it was compared with measurements. Only its levels passed. The figures are HSE06's, mostly for Si, Ge and GaN, and no gate oxide or silicon nitride was checked.", "levels": "Passed in HSE06 and DD-r²SCAN, and missed in the other two. 55 of 57 were found, and missed by 0.13 eV on average (10% of the gap), and by up to 0.67. DD-r²SCAN's missed by 0.13, HISS's by 0.18 and r²SCAN's by 0.28. Differences within a host missed by 0.14 eV, which is 90% of their mean size, though those over 0.2 eV had the right sign in 93% of pairs. The only three in oxides (Ga₂O₃ and ZnO) were all about 0.4 eV too shallow (34 to 71% of their depth). HSE06's gaps of GaN and AlN are 8% too narrow, and the other hybrids' 5 to 16% too wide. Oxides' gaps may be further off.", "relaxation_energies": "Missed. 20 were too large by 0.17 eV on average (53% of the measured mean), as an offset and not a factor, and the other hybrids' were larger still. In GaN about 0.07 eV of that comes from how the measured ones are defined. Changes within a host were good to 28%, and those over 0.1 eV had the right sign in 96% of pairs. Ten phonon energies were 37% too low, largely as they leave out the ions beyond the cell.", "light": "Missed. All 16 energies were too low, by 0.45 eV on average (17%; DD-r²SCAN's missed by 12% and HISS's by 11%) and by up to 1.3 in ZnO, though changes over 0.2 eV within a host all had the right sign. Ten widths in GaN were within 11% on average, but their order was unreliable.", "cross_sections": "Missed badly. 30 of 44 got a value. The 16 that release under three times their relaxation energy were off by a median factor of 10, and by up to 10⁵. The other 14 were off by a median factor of about 6,000, and by up to 10¹⁰ or more, nearly all too low, as were all 7 at attractive centres.", "barriers": "Missed. The cross-sections' own had a value for only 11, which missed by 0.02 eV on average, or as much as their size. Of the 16 classical barriers on the curves, 8 were under 0.1 eV, and the rest were 0.12 to 2.3 eV. So a high barrier or a small cross-section here doesn't show that the real capture is slow."}, "known_error": "A random sample, of 69 levels of 25 defects, was repeated in HSE06 in a cell about twice as large, at one k-point. In gaps over 2 eV the levels moved by 0.3% of the gap on average, the relaxation energies by 1.5% of their mean and the barriers by 5% of theirs. In narrower gaps those were 1.3%, 7% and 27%, the last mostly in a few cases. Cross-sections typically moved under twofold, but at worst by over 10⁵ (in Ge). By the later, fuller set of those repeats, about one in nine distances between the minima, and one in seven Huang–Rhys factors, moved by 10% or more. Searching 26 crossings in all coordinates changed their barriers by about 20% of their mean, and lowered 5 by over 0.1 eV. In a small cell, VASP's HSE06 repeated 172 sums of the two relaxation energies to 0.3% of their mean in the wider gaps, and to 0.5% in the narrower. In one more it ended in another electronic state, and was 55% higher. A barrier that rests on an extended curve is rough. Searching 61 defects again, with three times the random moves, found a lower state at 7 of their 183 stable charges (4%).", "definitions": "Q is the mass-weighted distance along the straight line from the higher charge's minimum (x = 0) to the lower's (x = 1). A charge's relaxation energy is its energy at the other's structure above its own minimum. Its phonon energy is from the cell's curvature along Q about that minimum, and its Huang–Rhys factor counts the phonons in its relaxation. A barrier on the curves is the least classical energy at which the two states meet, with the carrier at its band's edge. Tunnelling or a crossing off the line can make a real activation energy far lower, and a repulsive centre's field adds to it. Marcus's is (released − λ)²/4λ, for the mean relaxation energy λ, where the two are within twofold. A capture is inverted if it releases more than the final charge's relaxation energy. Light's energies are vertical ones, between the level and that band's edge. They're given where they lie in the gap and both charges keep the carrier on the defect, and don't show that it glows. A width is at half height, for a Gaussian. It takes one vibration along the line for all those in the cell, and so is narrower than they would give wherever soft and stiff ones both take part. A cross-section is for direct capture by many phonons alone, into one final structure, and is the coefficient over √(3kT/m), with the density-of-states mass. It leaves out capture through excited or hydrogen-like states, other vibrations, Auger capture and light, so a real one can be far larger. The carrier is taken to be in its band, though many oxides trap holes by themselves. A host's atom between the sites, with an empty site beside it, has sometimes just swung aside by about 1 Å, with its bonds whole. A small v is a vacancy.", "band_gap_eV": {"HSE06": 5.3, "DD-r²SCAN": 5.59, "HISS": 6.02, "r²SCAN": 4.36}, "level_above_valence_band_eV": {"HSE06": 0.6, "DD-r²SCAN": 0.81, "HISS": 0.88, "r²SCAN": 0.24}, "distance_between_the_minima_u½Å": {"HSE06": 0.76, "DD-r²SCAN": 0.75, "HISS": 0.76, "r²SCAN": 0.74}, "longest_move_of_an_atom_Å": {"HSE06": 0.17, "DD-r²SCAN": 0.17, "HISS": 0.17, "r²SCAN": 0.17}, "states": [{"charge": 2, "net_spin_μB": 1, "structure_in_HSE06": "One N lies 0.34 Å from a 4-fold site of C, with 3 C at 1.49 Å and 1 S at 1.98 Å. One S lies on a 4-fold site of C, with 3 C at 1.68 Å and 1 N at 1.98 Å. Those two atoms are 1.98 Å apart.", "relaxation_energy_eV": {"HSE06": 0.42, "DD-r²SCAN": 0.44, "HISS": 0.46, "r²SCAN": 0.4}, "phonon_energy_meV": {"HSE06": 80, "DD-r²SCAN": 81, "HISS": 83, "r²SCAN": 79}, "Huang_Rhys_factor": {"HSE06": 5.3, "DD-r²SCAN": 5.4, "HISS": 5.5, "r²SCAN": 5.1}}, {"charge": 1, "net_spin_μB": 0, "structure_in_HSE06": "One N lies 0.51 Å from a 4-fold site of C, with 3 C at 1.44 Å. One S lies on a 4-fold site of C, with 3 C at 1.68 Å and 1 N at 2.15 Å. Those two atoms are 2.15 Å apart.", "relaxation_energy_eV": {"HSE06": 0.54, "DD-r²SCAN": 0.55, "HISS": 0.59, "r²SCAN": 0.5}, "phonon_energy_meV": {"HSE06": 88, "DD-r²SCAN": 89, "HISS": 92, "r²SCAN": 87}, "Huang_Rhys_factor": {"HSE06": 6.1, "DD-r²SCAN": 6.1, "HISS": 6.5, "r²SCAN": 5.7}}], "electron_capture": {"reaction": "N_C–S_C(+2) + e⁻ → N_C–S_C(+1)", "centre": "attractive", "energy_released_eV": {"HSE06": 4.7, "DD-r²SCAN": 4.78, "HISS": 5.14, "r²SCAN": 4.12}, "barrier_rests_on_an_extended_curve_in": "HSE06, DD-r²SCAN, HISS and r²SCAN", "barrier_on_the_curves_eV": {"HSE06": "over 2.5", "DD-r²SCAN": "over 2.5", "HISS": "over 2.5", "r²SCAN": "over 2.5"}, "Marcus's_barrier_eV": {"HSE06": "over 2.5", "DD-r²SCAN": "over 2.5", "HISS": "over 2.5", "r²SCAN": "over 2.5"}, "emitted_light_eV": {"HSE06": 4.16, "DD-r²SCAN": 4.23, "HISS": 4.55, "r²SCAN": 3.62}, "its_width_at_0_K_eV": {"HSE06": 0.54, "DD-r²SCAN": 0.54, "HISS": 0.58, "r²SCAN": 0.51}, "absorbed_light_that_frees_the_carrier_eV": {"HSE06": 5.12, "DD-r²SCAN": 5.21, "HISS": 5.6}, "doubts_on_the_cross_section": "In HSE06 the capture releases over three times its relaxation energy, where one vibration gives far too little, and other routes usually take over. An attractive centre often captures much faster through its hydrogen-like states.", "direct_multiphonon_cross_section_at_300_K_cm²": {"HSE06": "under 1e-24", "DD-r²SCAN": "under 1e-24", "HISS": "under 1e-24", "r²SCAN": "under 1e-24"}, "in_HSE06": {"coupling_eV_per_u½Å": 0.091, "coupling_taken_at": "N_C–S_C(+1)", "Sommerfeld_factor_at_300_K": 34.0}}, "hole_capture": {"reaction": "N_C–S_C(+1) + h⁺ → N_C–S_C(+2)", "centre": "repulsive", "energy_released_eV": {"HSE06": 0.6, "DD-r²SCAN": 0.81, "HISS": 0.88, "r²SCAN": 0.24}, "barrier_on_the_curves_eV": {"HSE06": 0.03, "r²SCAN": 0.02}, "Marcus's_barrier_eV": {"HSE06": 0.01, "DD-r²SCAN": 0.05, "HISS": 0.06, "r²SCAN": 0.03}, "emitted_light_eV": {"HSE06": 0.17, "DD-r²SCAN": 0.37, "HISS": 0.42}, "absorbed_light_that_frees_the_carrier_eV": {"HSE06": 1.13, "DD-r²SCAN": 1.35, "HISS": 1.47, "r²SCAN": 0.74}, "direct_multiphonon_cross_section_at_300_K_cm²": {"HSE06": 4.3e-18, "DD-r²SCAN": 1.4e-18, "HISS": 9.5e-19, "r²SCAN": 2.4e-18}, "its_range_among_the_hybrids_in_decades": 0.7, "in_HSE06": {"coupling_eV_per_u½Å": 0.074, "coupling_taken_at": "N_C–S_C(+2)", "Sommerfeld_factor_at_300_K": 0.00097, "coefficient_at_300_K_cm³_per_s": 6.4e-11, "cross_section_cm²": {"150 K": 5.2e-19, "450 K": 1.1e-17}, "its_activation_energy_near_300_K_eV": 0.07}}, "agreement_between_methods": {"the_level_lies": {"in the gap's lower half": "HSE06, DD-r²SCAN, HISS and r²SCAN"}, "the_lower_barrier_on_the_curves_is": {"the hole's": "HSE06, DD-r²SCAN, HISS and r²SCAN"}, "the_electron's_capture_is": {"inverted": "HSE06, DD-r²SCAN, HISS and r²SCAN"}, "the_hole's_capture_is": {"inverted": "HSE06, DD-r²SCAN and HISS", "not inverted": "r²SCAN"}, "range_of_λ_among_the_hybrids_as_percent_of_its_mean": 9}, "atoms_in_HSE06": {"orbital_that_takes_the_carrier": "By Löwdin's projections at x = 0.5 and one k-point, which can make like atoms differ, it has 46% on N1 (mostly p) and 30% on S1 (mostly p), and 2% on the half of the atoms that is furthest from the defect.", "bonds_and_near_distances_that_change_most_Å_from_+2_to_+1": ["N1–S1 1.980 → 2.153", "C3–N1 1.489 → 1.444", "C2–N1 1.489 → 1.444", "C1–N1 1.488 → 1.444", "C6–C7 1.522 → 1.505", "C5–C8 1.522 → 1.505"], "columns": "atom | place at x = 0, in Å from the defect's middle | move to x = 1, in Å | moments at x = 0 and 1, in μB", "nearest_atoms": ["N1 | 0.57 -0.57 0.57 | 0.10 -0.10 0.10 | 0.39 0.00", "S1 | -0.57 0.57 -0.57 | 0.00 0.00 0.00 | 0.31 0.00", "C1 | -0.48 -1.31 1.31 | 0.04 0.00 0.00 | 0.01 0.00", "C2 | 1.31 -1.31 -0.48 | 0.00 0.00 0.04 | 0.01 0.00", "C3 | 1.31 0.48 1.31 | 0.00 -0.04 0.00 | 0.01 0.00", "C4 | -1.51 1.51 0.45 | -0.01 0.01 -0.02 | 0.02 0.00", "C5 | 0.45 1.51 -1.51 | -0.02 0.01 -0.01 | 0.02 0.00", "C6 | -1.51 -0.45 -1.51 | -0.01 0.02 -0.01 | 0.02 0.00", "C7 | -2.34 0.52 -2.34 | -0.01 0.00 -0.01 | 0.02 0.00", "C8 | -0.52 2.34 -2.34 | 0.00 0.01 -0.01 | 0.02 0.00"]}, "curves_in_HSE06": {"columns": "x | Q in u½Å | the cell's energy in eV above its own minimum, of N_C–S_C(+2) | of N_C–S_C(+1). Brackets mark a point that the curve leaves out, as one charge's electrons are changing their state there or before it, and a dash one that wasn't obtained.", "points": ["-2.77 | -2.09 | 2.761 | –", "-1.90 | -1.43 | 1.343 | (3.569)", "-1.18 | -0.89 | 0.576 | 2.358", "-0.57 | -0.43 | 0.140 | 1.294", "0.00 | 0.00 | 0.000 | 0.536", "0.25 | 0.19 | 0.027 | 0.302", "0.50 | 0.38 | 0.109 | 0.134", "0.75 | 0.57 | 0.242 | 0.033", "1.00 | 0.76 | 0.424 | 0.000", "1.51 | 1.14 | 0.942 | 0.137", "2.07 | 1.57 | 1.722 | 0.593", "2.66 | 2.01 | 2.773 | 1.394", "3.28 | 2.48 | (4.180) | 2.597"]}, "host_crystal": {"primitive_cell_Å": ["0.0000 1.7799 -1.7799", "-1.7799 -1.7799 0.0000", "0.0000 1.7799 1.7799"], "supercell_matrix": [[-3, 0, 3], [-3, 0, -3], [-3, -6, -3]], "nearest_image_Å": 10.7, "means_over_directions_in_r²SCAN": {"optical_permittivity": 5.78, "static_permittivity": 5.78}, "masses_of_one_band_and_valley_in_HSE06": {"electron": {"density_of_states": 0.48, "harmonic_mean": 0.37}, "hole": {"density_of_states": 0.61, "harmonic_mean": 0.33}}}, "run_times": ["HSE06 relaxation and search for lower electronic states in our DFT code, 3 runs (216 atoms): 26 to 34 s each on one H100.", "HSE06 in our DFT code: both charges' relaxations, the points of both curves, and the searches for lower electronic states (216 atoms): 239 s on one H100.", "HSE06 relaxation of the perfect supercell, and band edges in the primitive cell, in our DFT code (216 atoms): 11 s on one H200.", "HSE06 electron–phonon couplings with the band edges in our DFT code (216 atoms): 147 s on one H100.", "DD-r²SCAN in our DFT code: both charges' relaxations, the points of both curves, and the searches for lower electronic states (216 atoms): 292 s on one H100.", "DD-r²SCAN relaxation of the perfect supercell, and band edges in the primitive cell, in our DFT code (216 atoms): 16 s on one H200.", "HISS in our DFT code: both charges' relaxations, the points of both curves, and the searches for lower electronic states (216 atoms): 274 s on one H100.", "HISS relaxation of the perfect supercell, and band edges in the primitive cell, in our DFT code (216 atoms): 32 s on one H200.", "r²SCAN in our DFT code: both charges' relaxations, the points of both curves, and the searches for lower electronic states (216 atoms): 1,673 s on 32 vCPUs (AMD EPYC 9755).", "r²SCAN relaxation of the perfect supercell, and band edges in the primitive cell, in our DFT code (216 atoms): 22 s on 32 vCPUs (AMD EPYC)."]}